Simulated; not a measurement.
{"formula": "Cu2As2O7", "space_group": "C2/m", "property": "Raman spectrum", "method": {"name": "harmonic modes at Γ, from force constants by displacements in r²SCAN, and Raman tensors by perturbation theory in PBEsol, with Placzek's formula for a powder's areas at 532 nm and 300 K, off resonance", "program": "The DFT code, with our own scripts for the modes, their symmetries and their areas", "known_error": "In our tests on 11 magnets with a gap, ten of them with a U, half of 62 measured Raman lines were met within 1.2%, and nine in ten within 3.8%; none of those crystals had an imaginary mode at Γ."}, "notes": ["Strongest means of largest area. Widths aren't calculated, and a narrow line may stand taller.", "At third order the DFT code takes a magnet only in a GGA without a U, whose gap is usually far too narrow, and the response may then be several times too large. So the lines' areas, the permittivity and any longitudinal frequency are unsettled, and nothing that rests on them counts as a value.", "Only a few kinds of bond are examined in naming a mode's motion, so it may also stretch others.", "Scattering by magnons is left out.", "Wavevectors q are in the reciprocal axes of the conventional cell.", "The remaining notes are on the crystal's structure and ground state.", "A real form can lie above another if it is made at high pressure or temperature. DFT can also misrank two forms, as r²SCAN puts rutile above anatase, and hcp Co above bcc.", "r²SCAN can choose the wrong magnetic order, or give one to a crystal that really has none."], "caution": "Some of these results are doubtful; see the notes after them.", "values": {"lines_allowed_by_symmetry": 15, "strongest_line_cm-1": null, "strongest_line_percent_of_area": null, "strongest_line_efficiency_1e-9_per_cm_per_sr": null, "total_efficiency_1e-9_per_cm_per_sr": null, "lines": [{"frequency_cm-1": 63, "symmetry": "Bg", "area_percent_of_strongest": null, "kinetic_energy_and_motion": "Cu 93%"}, {"frequency_cm-1": 138, "symmetry": "Bg", "area_percent_of_strongest": null, "kinetic_energy_and_motion": "Cu 47%, As 35%, O 18%"}, {"frequency_cm-1": 150, "symmetry": "Bg", "area_percent_of_strongest": null, "kinetic_energy_and_motion": "O 69%, Cu 21%; turns As₂O₇ groups"}, {"frequency_cm-1": 177, "symmetry": "Ag", "area_percent_of_strongest": null, "kinetic_energy_and_motion": "Cu 42%, As 39%, O 19%"}, {"frequency_cm-1": 262, "symmetry": "Ag", "area_percent_of_strongest": null, "kinetic_energy_and_motion": "O 81%, As 19%; bends As₂O₇ groups"}, {"frequency_cm-1": 272, "symmetry": "Ag", "area_percent_of_strongest": null, "kinetic_energy_and_motion": "O 55%, As 23%, Cu 21%; bends As₂O₇ groups"}, {"frequency_cm-1": 275, "symmetry": "Bg", "area_percent_of_strongest": null, "kinetic_energy_and_motion": "O 72%, As 21%; bends As₂O₇ groups"}, {"frequency_cm-1": 342, "symmetry": "Ag", "area_percent_of_strongest": null, "kinetic_energy_and_motion": "O 60%, As 28%"}, {"frequency_cm-1": 371, "symmetry": "Ag", "area_percent_of_strongest": null, "kinetic_energy_and_motion": "O 44%, As 32%, Cu 24%; bends As₂O₇ groups"}, {"frequency_cm-1": 409, "symmetry": "Bg", "area_percent_of_strongest": null, "kinetic_energy_and_motion": "O 60%, Cu 31%; stretches Cu–O"}, {"frequency_cm-1": 478, "symmetry": "Ag", "area_percent_of_strongest": null, "kinetic_energy_and_motion": "O 59%, As 40%; bends As₂O₇ groups"}, {"frequency_cm-1": 479, "symmetry": "Bg", "area_percent_of_strongest": null, "kinetic_energy_and_motion": "O 95%; bends As₂O₇ groups"}, {"frequency_cm-1": 829, "symmetry": "Ag", "area_percent_of_strongest": null, "kinetic_energy_and_motion": "O 86%; stretches As–O antisymmetrically"}, {"frequency_cm-1": 873, "symmetry": "Bg", "area_percent_of_strongest": null, "kinetic_energy_and_motion": "O 80%, As 19%; stretches As–O antisymmetrically"}, {"frequency_cm-1": 879, "symmetry": "Ag", "area_percent_of_strongest": null, "kinetic_energy_and_motion": "O 94%; stretches As–O symmetrically"}], "optical_modes_by_where_symmetry_allows_them": {"Raman": "8Ag + 7Bg", "infrared": "6Au + 9Bu"}, "mean_electronic_permittivity_in_PBEsol": null}, "structure": {"cell": {"a": 7.231, "b": 8.247, "c": 4.89, "beta": 111.35}, "sites": [["Cu", "4g", 0, 0.3136, 0], ["As", "4i", 0.2061, 0, 0.4049], ["O", "2c", 0, 0, 0.5], ["O", "4i", 0.3982, 0, 0.7334], ["O", "8j", 0.2072, 0.1676, 0.2158]], "relaxed_in": "r²SCAN", "starting_structure": "a measured one from the Crystallography Open Database"}, "ground_state": {"method": "r²SCAN", "program": "dft", "energy_above_hull_meV_per_atom": 12, "magnetic_order": "antiferromagnetic"}, "notes_on_the_results": {"notes": ["By the unsettled areas, the line of largest area, at 879 cm⁻¹ and of symmetry Ag, has an efficiency of 4132 × 10⁻⁹ per cm and steradian, and 17% of the area of all the lines. Together, they have 24615 × 10⁻⁹ per cm and steradian.", "The line at 829 cm⁻¹ is 98% as strong as the strongest, so a small error could make them change places.", "In the vibration at 879 cm⁻¹, with the largest move of an atom taken as 0.1 Å, the first-order changes of length include −0.01 to +0.11 Å for As–O (1.66 to 1.72 Å long, and changing most at 1.66) and −0.08 to −0.02 Å for Cu–O (1.91 to 1.98 Å long, and changing most at 1.91).", "For the three strongest lines by the unsettled areas, the sites with at least 15% of the kinetic energy are: O3 (86%) in the Ag line at 879 cm⁻¹; O2 (81%) in the Ag line at 829 cm⁻¹; O3 (51%) and As (40%) in the Ag line at 478 cm⁻¹. An element's sites are numbered in the structure's order.", "With a least direct gap of only 0.72 eV in PBEsol, the Raman strengths are rough, and in our test a gap of 1.2 eV gave ZnO the wrong strongest line. They grow fast as a gap narrows, so any error in the gap shows in them, and a laser of 2.33 eV that is near the real gap, or above it, gives other strengths, by resonance.", "An imaginary frequency means that in r²SCAN the crystal would distort along that vibration. Moving the atoms along the vibration at 77i cm⁻¹ would lower the space group to C2.", "An imaginary mode, Au at 77i cm⁻¹, isn't Raman-active, and so isn't among the lines.", "Its harmonic spectrum, by frozen waves, has a mode of 90i cm⁻¹ at q = (0, 0, 1/2), so the crystal may distort at 0 K, and all of this is for the undistorted structure.", "The remaining notes are on the crystal's structure and ground state.", "Another structure of this formula, a measured one (COD 4505377) in space group C2/c, lies 10 meV per atom below the crystal.", "Without a U, the gap in r²SCAN of a compound with moments on an open d shell can be several times too narrow."]}, "run_times": {"this_property": ["r²SCAN finite-difference Γ-point phonons with their ground state (22 atoms, 60 k-points, spin-polarised): 4.2 min on 16 vCPUs (AMD EPYC).", "PBEsol single point (22 atoms, 40 k-points, spin-polarised): 16 s on 4 vCPUs (Intel Xeon).", "PBEsol single point (22 atoms, 144 k-points, spin-polarised): 12 s on 16 vCPUs (AMD EPYC).", "PBEsol DFPT Raman tensors and χ⁽²⁾ with their ground state (22 atoms, 60 k-points, 480-point k-mesh for the field's response in a reduced basis, spin-polarised): 2.0 h on 32 vCPUs (Intel Xeon).", "PBEsol single point with band energies, 2 runs (22 atoms, 144 k-points, spin-polarised): 17 s (bands at 34 k-points) and 30 s (bands at 173 k-points) on 16 vCPUs.", "Together these used 65 vCPU-hours."]}}